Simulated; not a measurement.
{"formula": "DyCo12B6", "space_group": "R-3m", "property": "magnetic ground state among collinear orders", "method": {"name": "r²SCAN", "program": "our DFT code", "known_error": "On metals of V to Ni other than oxides and halides in our tests, it told rightly whether a magnet has a net moment or is an antiferromagnet in 82 of 96, made strong magnets' net moments 14% too large on average, and gave moments to 13 of 22 that have no magnetic order. Its competing phases and elements may have used one too. Put on one zero, their energies agreed within 0.13 meV per atom in nine of ten, but about one magnetic run in fifty ended in another state."}, "notes": ["The moments are spins alone, and a site's is that within a sphere whose radius is about 0.4 of its atom's shortest bond.", "A label such as Co1 counts that element's sites, in the structure's order.", "Moments that are too large can reverse the polarisation's sign, as they do in iron.", "Dy is calculated as trivalent, with its 4f electrons held in the core, so their moment and levels are left out. Its PAW file is pslibrary's, regenerated with an added f projector that was set by agreement with VASP.", "r²SCAN puts the magnetic metals Cr, Fe and Co too low in energy beside many of their compounds, so one that has been made can seem unstable, most of all where that element is among its competing phases.", "In our tests r²SCAN made most magnetic metals' net moments too large, a few by over half. A weak moment can be several times too large, and even a large one may not be real."], "caution": "Some of these results are doubtful; see the notes after them.", "values": {"magnetic_order_without_4f_moments": "ferromagnetic", "kind_of_order_is_decided_in_this_method": true, "net_moment_without_4f_moments_μB_per_formula_unit": 9.56, "magnetisation_without_4f_moments_T": 0.6, "site_moments_without_4f_moments_μB": {"Dy": -0.09, "Co1": 0.46, "Co2": 1.35, "B": -0.06}, "spin_polarisation_at_fermi_level_percent_without_4f_moments": -30, "list_of_orders": [{"order": "parallel spins", "energy_meV_per_magnetic_atom": 0}, {"order": "spins opposed in none of the Co2–Co2 pairs at 2.45 Å, 1/6 of the Co1–Co2 pairs at 2.45 Å and 1/6 of the Co2–Co2 pairs at 2.51 Å", "energy_meV_per_magnetic_atom": 7.6}, {"order": "spins opposed in none of the Co2–Co2 pairs at 2.45 Å, all of the Co1–Co2 pairs at 2.45 Å and all of the Co2–Co2 pairs at 2.51 Å", "energy_meV_per_magnetic_atom": 58}, {"order": "spins opposed in all of the Co2–Co2 pairs at 2.45 Å and none at 2.51 Å (1.4 μB on only half of the Co)", "energy_meV_per_magnetic_atom": 79}]}, "structure": {"cell": {"a": 9.337, "c": 7.352}, "sites": [["Dy", "3a", 0, 0, 0], ["Co", "18g", 0.3675, 0, 0.5], ["Co", "18h", 0.0906, 0.9094, 0.3668], ["B", "18h", 0.1494, 0.8506, 0.6197]], "relaxed_in": "r²SCAN", "starting_structure": "a calculated one from the Materials Project"}, "ground_state": {"method": "r²SCAN", "program": "our DFT code", "energy_above_hull_meV_per_atom": 23}, "notes_on_the_results": {"notes": ["By their coarse meshes of k-points, the list's energies can be several meV off.", "The polarisation is averaged over about 0.1 eV, and is negative since it favours the minority spin.", "This is the lowest state found from 12 collinear starts. The list's distances and energies, per magnetic atom, are from rougher runs with fewer k-points, on the structure relaxed from parallel spins. With the two compared states relaxed and with the full k-points, the best other state lies 4.8 meV per magnetic atom higher. The best other state turns over less often than the simplest orders do, as with two layers up and two down, or unevenly, as with one spin in four. Against parallel spins, the lowest of the simplest lies at +58 meV per magnetic atom in the rougher runs. The list leaves out further states, from +77 up. The atoms that count as magnetic here are half of the Co."]}}